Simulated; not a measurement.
{"formula": "Mg4Ni", "space_group": "Ibam", "property": "relaxed structure and formation energy", "method": {"name": "r²SCAN", "program": "dft", "known_error": "On alloys and other crystals with few anions or none in our tests, it missed measured formation enthalpies by 0.05 eV per atom and volumes by 1.5% on average. Its competing phases and elements may have used any of our builds. Put on one zero, their energies agreed within 0.13 meV per atom in nine of ten, but about one magnetic run in fifty ended in another state."}, "notes": ["A learned potential took the relaxation's first steps, and DFT finished it. No distortion of lower symmetry was looked for, except any that an order of spins or orbitals brings, so the crystal may be unstable against one.", "The hull is built from a list of measured and predicted phases of these elements, in the same method. Most of those were relaxed by a learned potential and then loosely by DFT, which in a few left the potential's cell as it was.", "In our tests the cohesive energies of 22 transition metals missed by 0.4 eV per atom on average, and a compound carries its elements' errors in proportion.", "The states at the Fermi level are averaged over about 0.1 eV.", "A label such as Mg1 counts that element's sites, in the structure's order.", "The formation energy is relative to hcp Mg and ferromagnetic fcc Ni."], "structure": {"cell": {"a": 5.997, "b": 12.497, "c": 5.206}, "sites": [["Mg", "8j", 0.1491, 0.172, 0], ["Mg", "8j", 0.1711, 0.4191, 0], ["Ni", "4a", 0, 0, 0.25]], "relaxed_in": "r²SCAN", "before_relaxation": {"source": "a calculated one from the Alexandria database", "space_group": "Ibam", "cell": {"a": 6.082, "b": 12.506, "c": 5.227}, "sites": [["Mg", "8j", 0.1493, 0.1727, 0], ["Mg", "8j", 0.1709, 0.4189, 0], ["Ni", "4a", 0, 0, 0.25]]}}, "values": {"formation_energy_eV_per_atom": -0.053, "energy_above_hull_meV_per_atom": 21, "cohesive_energy_eV_per_atom": 2.35, "band_gap_eV": 0.0, "states_at_fermi_level_per_eV_per_atom": 0.35, "unenhanced_sommerfeld_coefficient_mJ_per_K2_per_mol_of_atoms": 0.83, "density_g_per_cm3": 2.65, "volume_Å3_per_atom": 19.51, "magnetic_order": "none", "dimensions_of_bonding": 3, "is_polar": false, "nearest_neighbours_Å": {"Mg–Ni": 2.57}, "neighbours": {"Mg1": "2 Ni at 2.67 Å (58° apart) and 8 Mg at 3.04 to 3.34 Å", "Mg2": "2 Ni at 2.57 Å (61° apart) and 11 Mg at 2.88 to 3.34 Å", "Ni": "8 Mg (4 at 2.57 and 4 at 2.67 Å) and 2 Ni at 2.60 Å"}, "lowest_mixture_of_other_formulas": [{"formula": "Mg2Ni", "space_group": "P6_222", "share_of_atoms": 0.6, "formation_energy_eV_per_atom": -0.123, "structure_is_from": "the Materials Project"}, {"formula": "Mg", "share_of_atoms": 0.4}], "energy_above_that_mixture_meV_per_atom": 21}, "notes_on_the_results": {"notes": ["Another structure of this formula, one from Alexandria in space group I4/m, is level with the crystal, and its volume is about 5% smaller.", "No lower state came from starting with parallel or opposed spins."]}, "run_times": {"relaxation_and_ground_state": ["The learned potential PET-OMat, first guess at the structure, which DFT may not use (10 atoms): 10 s on 4 vCPUs (Intel Xeon).", "r²SCAN single point, 9 runs (10 atoms): from 7 s (192 k-points, light settings) to 24 s (160 k-points, spin-polarised, light settings) on 4 vCPUs (AMD EPYC), summing to 2.2 min.", "r²SCAN single point, 4 runs (20 atoms, spin-polarised, light settings): from 11 s (80 k-points) to 19 s (96 k-points) on 16 vCPUs (AMD EPYC), summing to 54 s.", "r²SCAN relaxation (10 atoms, 240 k-points, 5 steps): 10 s on 16 vCPUs (AMD EPYC).", "r²SCAN single point with band energies (10 atoms, 240 k-points, bands at 215 k-points): 10 s on 16 vCPUs (AMD EPYC).", "Together these used 29 vCPU-minutes."]}}